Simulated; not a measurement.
{"formula": "Cu5Zn4", "space_group": "I4/mmm", "property": "relaxed structure and formation energy", "method": {"name": "r²SCAN", "program": "dft", "known_error": "On alloys and other crystals with few anions or none in our tests, it missed measured formation enthalpies by 0.05 eV per atom and volumes by 1.5% on average. Its competing phases and elements may have used any of our builds. Put on one zero, their energies agreed within 0.13 meV per atom in nine of ten, but about one magnetic run in fifty ended in another state."}, "notes": ["A learned potential took the relaxation's first steps, and DFT finished it. No distortion of lower symmetry was looked for, except any that an order of spins or orbitals brings, so the crystal may be unstable against one.", "The hull is built from a list of measured and predicted phases of these elements, in the same method. Most of those were relaxed by a learned potential and then loosely by DFT, which in a few left the potential's cell as it was.", "In our tests the cohesive energies of 22 transition metals missed by 0.4 eV per atom on average, and a compound carries its elements' errors in proportion.", "The states at the Fermi level are averaged over about 0.1 eV.", "A label such as Cu1 counts that element's sites, in the structure's order.", "The formation energy is relative to fcc Cu and hcp Zn.", "Our list of phases has no other structure of this formula, so none was compared."], "values": {"formation_energy_eV_per_atom": -0.081, "energy_above_hull_meV_per_atom": 22, "cohesive_energy_eV_per_atom": 2.9, "band_gap_eV": 0.0, "states_at_fermi_level_per_eV_per_atom": 0.27, "unenhanced_sommerfeld_coefficient_mJ_per_K2_per_mol_of_atoms": 0.63, "density_g_per_cm3": 8.63, "volume_Å3_per_atom": 12.39, "magnetic_order": "none", "dimensions_of_bonding": 3, "is_polar": false, "nearest_neighbours_Å": {"Cu–Zn": 2.51}, "neighbours": {"Cu1": "4 Zn at 2.51 Å and 8 Cu at 2.59 Å [cuboctahedron]", "Cu2": "6 Zn (4 at 2.57 and 2 at 2.60 Å) and 6 Cu (2 at 2.57, 2 at 2.59 and 2 at 2.62 Å) [cuboctahedron]", "Zn": "7 Cu (1 at 2.51, 4 at 2.57 and 2 at 2.60 Å) and 5 Zn (4 at 2.68 and 1 at 2.73 Å) [cuboctahedron]"}, "lowest_mixture_of_other_formulas": [{"formula": "Cu5Zn8", "space_group": "I-43m", "share_of_atoms": 0.532, "formation_energy_eV_per_atom": -0.126, "structure_is_from": "the Materials Project"}, {"formula": "Cu3Zn", "space_group": "Pm-3m", "share_of_atoms": 0.468, "formation_energy_eV_per_atom": -0.076, "structure_is_by_analogy": true}], "energy_above_that_mixture_meV_per_atom": 22}, "structure": {"cell": {"a": 7.762, "c": 3.702}, "sites": [["Cu", "2a", 0, 0, 0], ["Cu", "8h", 0.3343, 0.3343, 0], ["Zn", "8i", 0.3239, 0, 0]], "relaxed_in": "r²SCAN", "before_relaxation": {"source": "a calculated one from the Alexandria database", "space_group": "I4/mmm", "cell": {"a": 7.884, "c": 3.763}, "sites": [["Cu", "2a", 0, 0, 0], ["Cu", "8h", 0.3344, 0.3344, 0], ["Zn", "8i", 0.3236, 0, 0]]}}, "notes_on_the_results": {"notes": ["The relaxed crystal is itself among the listed phases, one from Alexandria.", "No lower state came from starting with parallel spins."]}, "run_times": {"relaxation_and_ground_state": ["The learned potential PET-MAD, first guess at the structure, which DFT may not use (9 atoms): 10 s on 4 vCPUs (AMD EPYC).", "r²SCAN single point, 5 runs (9 atoms): from 8 s (320 k-points, light settings) to 18 s (1,029 k-points) on 4 vCPUs (AMD EPYC), summing to 61 s.", "r²SCAN relaxation (9 atoms, 320 k-points, 7 steps): 19 s on 4 vCPUs (AMD EPYC).", "r²SCAN relaxation (9 atoms, 1,029 k-points, 6 steps): 16 s on 16 vCPUs (AMD EPYC).", "r²SCAN single point with band energies (9 atoms, 375 k-points, bands at 229 k-points): 11 s on 16 vCPUs (AMD EPYC).", "Together these used 13 vCPU-minutes."]}}